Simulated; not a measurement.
{"material": "ZrPt₃ on Ge(111)", "family": "metallic compounds on silicon and germanium", "design": {"semiconductor": "Ge", "face": "(111)", "contact": "ZrPt3"}, "name": "ZrPt₃ on Ge(111)", "semiconductor": "Ge", "semiconductor_face": "(111)", "contact": "ZrPt3", "contact_structure": "relaxed from COD 1522858", "contact_space_group": "Pm-3m", "spin": "none, so any magnetic order is left out", "terminating_element": null, "segregated_element": null, "method": "Periodic cells of alternating semiconductor and contact, each with two interfaces and its own orientation of the contact, which takes the strain. The learned potential PET-MAD chose each cell's endings and arrangement. Our DFT code then relaxed all but the semiconductor's middle in r²SCAN (PAW, 480 eV). A barrier joins r²SCAN's Fermi level to the bulk's HSE06 band edges through the electrostatic potential in that middle, with spin–orbit coupling in the valence edge. It and the interface energy are means of the cell's two interfaces. The interface energy is against the bulk semiconductor and the strained contact, whose strain energy is the learned potential's, at the chemical potentials given, which are in the middle of any range that is left free, and against the pure element for any added atoms. That with no reservoir has each cell at the potentials that favour it least, of those that the two crystals allow. A relaxation has settled once its forces are under 0.12 eV/Å and the next step promises under 0.03 eV, or once they are under 0.35 eV/Å and two steps have gained under 0.03 eV.", "check_against_measurements": {"summary": "This method failed its comparison with measurements on such contacts. Against published barriers of 12 compound contacts on Si and Ge, half of them sputtered nitrides and most with one reading, it was 0.30 eV off (root mean square). The difference between two contacts was 0.36 eV off, which is worse than the 0.26 eV of predicting none, and had the right sign in only 7 of 18 pairs that differ by 0.2 eV or more. Three of the nitrides, including the worst miss, had an amorphous layer at the interface, which the calculation lacks, but it fails without them too. SiGe and interface energies are unchecked. So these values are this method's, and aren't known to be a real contact's.", "properties": {}}, "known_limit": "In the comparison with measurements, six of the seven contacts on Ge whose electron barriers were calculated under 0.35 eV measure 0.49 to 0.60 eV. So a low calculated electron barrier on Ge, or a high one for holes, is probably not a real contact's.", "notes": ["every interface is clean and at 0 K; the search lets the outer 3 to 4 Å of each crystal mix, which for a reactive metal can take up most or all of the contact, as that may be only 11 Å thick", "the search is short and can miss the lowest arrangement, and the barriers have no image lowering or band bending", "the k-mesh is shifted to leave out the zone's centre, so states at a band's very edge aren't sampled; a negative barrier means that the Fermi level lies in the band, and its size is rough", "VASP supplied the band edges' small steps from the k-mesh to the true extrema, and the spin–orbit shift"], "caution": "Some of these results are doubtful; see the notes after them.", "electron_barrier_eV": 0.72, "hole_barrier_eV": -0.06, "hse06_band_gap_eV": 0.65, "interface_energy_J_per_m2": 0.1, "interface_energy_with_no_reservoir_J_per_m2": 0.16, "values_are": "means over the cells", "cells_without_a_result": 0, "barrier_standard_error_eV": 0.1, "barrier_standard_error_is": "from the 0.14 eV by which such a contact's cells usually scatter", "chemical_potentials_against_the_elements_eV": {"Ge": 0.0, "Zr": -2.22, "Pt": -0.74}, "cells": [{"contact_face": "(111)", "contact_strains_percent": [-6.7, -6.7], "area_angstrom2": 97.6, "formula": "Ge110Pt74Zr24", "electron_barrier_eV": 0.71, "hole_barrier_eV": -0.06, "interface_energy_J_per_m2": 0.08, "rough_electron_barriers_at_the_semiconductors_upper_and_lower_faces_from_the_field_in_its_middle_eV": [0.84, 0.57], "k_mesh": [4, 4, 1], "largest_force_eV_per_angstrom": 0.089, "relaxation_settled": true, "thickest_mixed_layer_angstrom": 4.5, "contact_atoms": 98, "contact_atoms_over_3.6_angstrom_from_the_semiconductors": 42, "structure_from_the_learned_potential": {"lattice_angstrom": [[-2.007, 10.427, 0.0], [-8.027, -6.951, 0.0], [-0.414, -0.294, 41.696]], "species": ["Zr", "Zr", "Pt", "Zr", "Zr", "Pt", "Pt", "Pt", "Pt", "Pt", "Pt", "Pt", "Pt", "Pt", "Pt", "Pt", "Zr", "Pt", "Ge", "Pt", "Zr", "Pt", "Ge", "Zr", "Zr", "Ge", "Pt", "Pt", "Pt", "Pt", "Ge", "Pt", "Ge", "Ge", "Ge", "Ge", "Ge", "Ge", "Pt", "Pt", "Ge", "Pt", "Pt", "Ge", "Ge", "Pt", "Ge", "Ge", "Ge", "Ge", "Ge", "Ge", "Ge", "Ge", "Ge", "Ge", "Ge", "Ge", "Ge", "Ge", "Ge", "Ge", "Ge", "Ge", "Ge", "Ge", "Ge", "Ge", "Ge", "Ge", "Ge", "Ge", "Ge", "Ge", "Ge", "Ge", "Ge", "Ge", "Ge", "Ge", "Ge", "Ge", "Ge", "Ge", "Ge", "Ge", "Ge", "Ge", "Ge", "Ge", "Ge", "Ge", "Ge", "Ge", "Ge", "Ge", "Ge", "Ge", "Ge", "Ge", "Ge", "Ge", "Ge", "Ge", "Ge", "Ge", "Ge", "Ge", "Ge", "Ge", "Ge", "Ge", "Ge", "Ge", "Ge", "Ge", "Ge", "Ge", "Ge", "Ge", "Ge", "Ge", "Ge", "Ge", "Ge", "Ge", "Ge", "Ge", "Ge", "Ge", "Pt", "Ge", "Pt", "Ge", "Pt", "Ge", "Pt", "Pt", "Ge", "Ge", "Ge", "Ge", "Ge", "Pt", "Pt", "Pt", "Zr", "Pt", "Ge", "Pt", "Pt", "Ge", "Pt", "Zr", "Pt", "Zr", "Zr", "Ge", "Ge", "Pt", "Ge", "Pt", "Pt", "Pt", "Pt", "Pt", "Pt", "Pt", "Zr", "Zr", "Pt", "Pt", "Pt", "Zr", "Zr", "Pt", "Pt", "Pt", "Pt", "Pt", "Pt", "Pt", "Pt", "Pt", "Pt", "Pt", "Pt", "Pt", "Zr", "Zr", "Zr", "Zr", "Pt", "Pt", "Pt", "Pt", "Pt", "Pt", "Pt", "Pt", "Pt", "Pt", "Pt", "Pt", "Zr", "Zr", "Zr", "Zr"], "cartesian_positions_angstrom": [[-2.064, -1.076, -17.676], [-6.385, -4.492, -17.181], [-7.916, 3.316, -16.972], [-3.124, 4.27, -17.633], [-7.289, 0.723, -16.821], [-4.531, -0.181, -16.707], [-2.77, 1.602, -17.562], [-5.745, 5.014, -16.814], [-4.226, -2.828, -16.771], [-6.778, -1.904, -16.51], [-3.789, 6.751, -16.633], [-1.302, 5.903, -16.143], [-0.863, 3.304, -16.411], [-5.059, 2.483, -16.355], [-0.422, 0.693, -16.456], [-1.864, 8.55, -16.183], [-7.068, 3.494, -14.502], [-5.682, 0.587, -14.39], [-5.008, -1.938, -14.531], [-2.608, -1.453, -14.682], [-2.812, 1.302, -14.809], [-5.641, 6.139, -14.296], [-4.308, 4.088, -14.511], [-2.894, 6.886, -14.03], [-7.733, -1.623, -13.914], [-8.133, -4.659, -14.186], [-8.38, 1.041, -13.806], [-0.085, -0.158, -13.825], [-2.018, 3.964, -13.728], [-6.059, -3.821, -13.047], [-6.392, 1.307, -12.172], [-4.264, 2.388, -12.58], [-2.502, -1.25, -12.206], [-8.324, 4.185, -12.11], [-5.774, 6.042, -11.874], [-1.706, 8.521, -11.7], [-1.963, 5.322, -11.573], [-6.239, -1.898, -11.352], [-7.981, -0.187, -11.182], [-3.652, 7.064, -11.168], [-5.935, 3.689, -11.087], [-1.912, 2.984, -11.06], [-0.494, 0.332, -11.049], [-7.532, -4.214, -10.875], [-3.133, 0.821, -10.971], [-4.16, -2.403, -10.379], [-6.065, -3.491, -8.739], [-8.038, -0.013, -8.719], [-3.944, 6.921, -8.69], [-3.974, 0.025, -8.697], [-6.022, 3.463, -8.62], [-2.002, 3.417, -8.653], [-0.072, 0.011, -8.653], [-6.026, 1.123, -7.836], [-3.999, 4.616, -7.804], [-3.941, -2.328, -7.794], [-1.98, 8.12, -7.795], [-8.051, 4.616, -7.813], [-8.042, -2.299, -7.787], [-2.009, 1.154, -7.708], [-8.027, -2.317, -5.325], [-2.007, 8.11, -5.325], [-6.02, 1.158, -5.325], [-8.027, 4.634, -5.325], [-2.007, 1.158, -5.325], [-4.013, 4.634, -5.325], [-4.013, -2.317, -5.325], [-6.02, -1.158, -4.506], [-8.027, 2.317, -4.506], [-4.013, 2.317, -4.506], [-6.02, 5.793, -4.506], [-8.027, -4.634, -4.506], [-2.007, 5.793, -4.506], [-2.007, -1.158, -4.506], [-6.02, -1.158, -2.048], [-8.027, 2.317, -2.048], [-4.013, 2.317, -2.048], [-6.02, 5.793, -2.048], [-8.027, -4.634, -2.048], [-2.007, 5.793, -2.048], [-2.007, -1.158, -2.048], [-4.013, 0.0, -1.229], [-6.02, 3.476, -1.229], [-2.007, 3.476, -1.229], [-4.013, 6.951, -1.229], [-6.02, -3.476, -1.229], [-8.027, 0.0, -1.229], [-2.007, 10.427, -1.229], [-4.013, 0.0, 1.229], [-6.02, 3.476, 1.229], [-2.007, 3.476, 1.229], [-4.013, 6.951, 1.229], [-6.02, -3.476, 1.229], [-8.027, 0.0, 1.229], [0.0, 0.0, 1.229], [-2.007, 1.158, 2.048], [-4.013, 4.634, 2.048], [-8.027, -2.317, 2.048], [-2.007, 8.11, 2.048], [-4.013, -2.317, 2.048], [-6.02, 1.158, 2.048], [-8.027, 4.634, 2.048], [-2.007, 1.158, 4.506], [-4.013, 4.634, 4.506], [-8.027, -2.317, 4.506], [-2.007, 8.11, 4.506], [-4.013, -2.317, 4.506], [-6.02, 1.158, 4.506], [-8.027, 4.634, 4.506], [-8.027, -4.634, 5.325], [-2.007, 5.793, 5.325], [-6.02, -1.158, 5.325], [-8.027, 2.317, 5.325], [-2.007, -1.158, 5.325], [-4.013, 2.317, 5.325], [-6.02, 5.793, 5.325], [-8.054, -4.613, 7.699], [-2.003, 5.794, 7.737], [-6.024, 5.73, 7.777], [-2.051, -1.234, 7.812], [-4.008, 2.275, 7.823], [-5.996, -1.114, 7.879], [-8.024, 2.403, 7.872], [-6.048, -3.506, 8.539], [-1.984, 3.488, 8.573], [-8.091, 0.069, 8.631], [-0.11, 0.065, 8.581], [-4.017, 6.819, 8.671], [-5.964, 3.466, 8.78], [-3.927, -0.021, 8.87], [-8.842, 0.912, 10.891], [-1.015, 0.974, 10.77], [-6.51, -3.131, 10.914], [-3.828, 5.47, 10.887], [-1.71, 3.586, 11.006], [-8.208, -1.372, 11.14], [-5.554, 3.688, 11.234], [-3.162, -0.224, 11.281], [-4.28, -2.435, 11.584], [-7.491, 5.135, 11.681], [-3.036, 8.591, 11.799], [-3.611, 2.274, 11.91], [-7.119, 1.941, 12.21], [-9.236, 3.402, 12.357], [-6.083, -0.973, 12.624], [-2.187, 6.114, 12.703], [-7.96, -4.431, 12.867], [-5.398, 6.103, 12.938], [-4.116, 0.263, 13.66], [-2.329, 3.373, 13.822], [-1.497, -0.531, 13.94], [-8.246, -1.29, 14.279], [-7.727, 5.147, 14.376], [-5.521, 3.339, 14.11], [-6.578, 0.871, 14.596], [-9.248, 1.398, 14.418], [-5.565, -2.591, 14.642], [-3.634, 5.31, 14.574], [-4.619, 7.792, 14.628], [-7.969, -3.549, 15.438], [-7.861, -6.234, 15.368], [-2.882, 1.347, 15.482], [-7.771, 3.063, 16.292], [-4.715, -0.368, 16.397], [-8.937, -1.307, 16.765], [-5.671, 4.847, 16.512], [-3.456, 6.525, 16.674], [-3.948, -2.878, 16.729], [-1.964, -0.897, 16.974], [-2.851, 3.73, 16.924], [-5.202, 2.241, 16.659], [-9.584, 1.305, 17.139], [-6.423, -2.163, 17.406], [-6.134, -4.86, 17.46], [-7.097, 0.525, 17.615], [-0.887, 1.677, 17.386], [-2.652, 5.396, 19.216], [-6.586, 1.902, 20.082], [-1.678, 0.178, 19.498], [-5.606, -3.296, 19.968], [-4.738, 3.616, 19.085], [-8.743, 0.171, 19.963], [-3.727, -1.55, 19.176], [-7.675, -5.054, 19.808], [-2.198, 2.778, 19.5], [-6.112, -0.672, 20.085], [-3.196, 7.981, 19.336], [-7.107, 4.521, 19.979], [-4.188, 1.027, 18.915], [-8.138, -2.406, 19.435], [-5.219, 6.22, 18.998], [-9.056, 2.78, 19.337], [-4.011, 2.458, 21.597], [-7.974, -1.02, 22.452], [-4.937, 7.643, 21.626], [-8.954, 4.171, 22.173], [-5.873, 0.727, 22.631], [-1.932, 4.302, 21.796], [-6.892, 5.942, 22.388], [-2.876, 9.341, 21.78], [-3.495, -0.17, 21.606], [-7.466, -3.587, 22.158], [-4.466, 5.069, 21.556], [-8.458, 1.56, 22.322], [-5.403, -1.899, 22.615], [-1.454, 1.603, 22.193], [-6.408, 3.319, 22.625], [-2.539, 6.798, 22.796]]}, "structure_relaxed_in_r2scan": {"lattice_angstrom": [[-2.007, 10.427, 0.0], [-8.027, -6.951, 0.0], [-0.599, -0.323, 41.749]], "species": ["Zr", "Zr", "Pt", "Zr", "Zr", "Pt", "Pt", "Pt", "Pt", "Pt", "Pt", "Pt", "Pt", "Pt", "Pt", "Pt", "Zr", "Pt", "Ge", "Pt", "Zr", "Pt", "Ge", "Zr", "Zr", "Ge", "Pt", "Pt", "Pt", "Pt", "Ge", "Pt", "Ge", "Ge", "Ge", "Ge", "Ge", "Ge", "Pt", "Pt", "Ge", "Pt", "Pt", "Ge", "Ge", "Pt", "Ge", "Ge", "Ge", "Ge", "Ge", "Ge", "Ge", "Ge", "Ge", "Ge", "Ge", "Ge", "Ge", "Ge", "Ge", "Ge", "Ge", "Ge", "Ge", "Ge", "Ge", "Ge", "Ge", "Ge", "Ge", "Ge", "Ge", "Ge", "Ge", "Ge", "Ge", "Ge", "Ge", "Ge", "Ge", "Ge", "Ge", "Ge", "Ge", "Ge", "Ge", "Ge", "Ge", "Ge", "Ge", "Ge", "Ge", "Ge", "Ge", "Ge", "Ge", "Ge", "Ge", "Ge", "Ge", "Ge", "Ge", "Ge", "Ge", "Ge", "Ge", "Ge", "Ge", "Ge", "Ge", "Ge", "Ge", "Ge", "Ge", "Ge", "Ge", "Ge", "Ge", "Ge", "Ge", "Ge", "Ge", "Ge", "Ge", "Ge", "Ge", "Ge", "Ge", "Ge", "Pt", "Ge", "Pt", "Ge", "Pt", "Ge", "Pt", "Pt", "Ge", "Ge", "Ge", "Ge", "Ge", "Pt", "Pt", "Pt", "Zr", "Pt", "Ge", "Pt", "Pt", "Ge", "Pt", "Zr", "Pt", "Zr", "Zr", "Ge", "Ge", "Pt", "Ge", "Pt", "Pt", "Pt", "Pt", "Pt", "Pt", "Pt", "Zr", "Zr", "Pt", "Pt", "Pt", "Zr", "Zr", "Pt", "Pt", "Pt", "Pt", "Pt", "Pt", "Pt", "Pt", "Pt", "Pt", "Pt", "Pt", "Pt", "Zr", "Zr", "Zr", "Zr", "Pt", "Pt", "Pt", "Pt", "Pt", "Pt", "Pt", "Pt", "Pt", "Pt", "Pt", "Pt", "Zr", "Zr", "Zr", "Zr"], "cartesian_positions_angstrom": [[-1.928, -1.054, -17.703], [-6.335, -4.45, -17.327], [-7.823, 3.328, -17.095], [-2.92, 4.273, -17.671], [-7.248, 0.689, -16.976], [-4.469, -0.188, -16.681], [-2.706, 1.598, -17.612], [-5.621, 5.032, -16.874], [-4.131, -2.818, -16.85], [-6.701, -1.903, -16.454], [-3.692, 6.779, -16.731], [-1.245, 5.888, -16.158], [-0.769, 3.273, -16.22], [-5.039, 2.477, -16.498], [-0.301, 0.695, -16.563], [-1.737, 8.543, -16.151], [-7.092, 3.322, -14.621], [-5.822, 0.66, -14.493], [-5.033, -2.055, -14.533], [-2.689, -1.444, -14.77], [-2.761, 1.326, -14.888], [-5.834, 6.061, -14.291], [-4.37, 4.083, -14.612], [-2.932, 6.889, -14.071], [-7.729, -1.642, -13.859], [-8.284, -4.574, -13.891], [-8.464, 1.067, -13.645], [-0.217, -0.083, -13.903], [-2.116, 4.062, -13.721], [-6.144, -3.867, -12.832], [-6.277, 1.179, -12.174], [-4.254, 2.402, -12.624], [-2.335, -1.182, -12.358], [-8.303, 4.048, -12.223], [-5.8, 5.964, -11.857], [-1.688, 8.403, -11.544], [-2.001, 5.388, -11.569], [-6.115, -1.836, -11.312], [-7.931, -0.226, -11.134], [-3.753, 7.118, -11.197], [-5.939, 3.633, -11.073], [-1.956, 3.021, -11.062], [-0.435, 0.259, -11.073], [-7.612, -4.331, -10.774], [-3.112, 0.8, -11.049], [-4.244, -2.656, -10.096], [-6.199, -3.55, -8.794], [-7.998, -0.011, -8.701], [-3.912, 6.898, -8.729], [-3.916, 0.141, -8.713], [-6.021, 3.462, -8.615], [-2.006, 3.483, -8.666], [-0.059, 0.016, -8.648], [-6.009, 1.135, -7.809], [-4.012, 4.63, -7.793], [-3.693, -2.126, -7.743], [-1.962, 8.128, -7.79], [-8.043, 4.608, -7.807], [-8.046, -2.274, -7.767], [-1.957, 1.23, -7.713], [-8.027, -2.317, -5.325], [-2.007, 8.11, -5.325], [-6.02, 1.158, -5.325], [-8.027, 4.634, -5.325], [-2.007, 1.158, -5.325], [-4.013, 4.634, -5.325], [-4.013, -2.317, -5.325], [-6.02, -1.158, -4.506], [-8.027, 2.317, -4.506], [-4.013, 2.317, -4.506], [-6.02, 5.793, -4.506], [-8.027, -4.634, -4.506], [-2.007, 5.793, -4.506], [-2.007, -1.158, -4.506], [-6.02, -1.158, -2.048], [-8.027, 2.317, -2.048], [-4.013, 2.317, -2.048], [-6.02, 5.793, -2.048], [-8.027, -4.634, -2.048], [-2.007, 5.793, -2.048], [-2.007, -1.158, -2.048], [-4.013, 0.0, -1.229], [-6.02, 3.476, -1.229], [-2.007, 3.476, -1.229], [-4.013, 6.951, -1.229], [-6.02, -3.476, -1.229], [-8.027, 0.0, -1.229], [-2.007, 10.427, -1.229], [-4.013, 0.0, 1.229], [-6.02, 3.476, 1.229], [-2.007, 3.476, 1.229], [-4.013, 6.951, 1.229], [-6.02, -3.476, 1.229], [-8.027, 0.0, 1.229], [0.0, 0.0, 1.229], [-2.007, 1.158, 2.048], [-4.013, 4.634, 2.048], [-8.027, -2.317, 2.048], [-2.007, 8.11, 2.048], [-4.013, -2.317, 2.048], [-6.02, 1.158, 2.048], [-8.027, 4.634, 2.048], [-2.007, 1.158, 4.506], [-4.013, 4.634, 4.506], [-8.027, -2.317, 4.506], [-2.007, 8.11, 4.506], [-4.013, -2.317, 4.506], [-6.02, 1.158, 4.506], [-8.027, 4.634, 4.506], [-8.027, -4.634, 5.325], [-2.007, 5.793, 5.325], [-6.02, -1.158, 5.325], [-8.027, 2.317, 5.325], [-2.007, -1.158, 5.325], [-4.013, 2.317, 5.325], [-6.02, 5.793, 5.325], [-8.045, -4.57, 7.698], [-1.989, 5.828, 7.746], [-6.002, 5.75, 7.769], [-2.049, -1.215, 7.807], [-3.984, 2.276, 7.812], [-5.989, -1.081, 7.9], [-8.006, 2.435, 7.861], [-6.018, -3.501, 8.533], [-1.984, 3.519, 8.556], [-8.071, 0.114, 8.629], [-0.099, 0.091, 8.508], [-4.001, 6.854, 8.67], [-5.934, 3.486, 8.74], [-3.913, -0.007, 8.872], [-8.768, 0.795, 10.907], [-0.996, 0.959, 10.706], [-6.385, -3.105, 10.902], [-3.793, 5.462, 10.836], [-1.778, 3.5, 11.007], [-8.228, -1.508, 11.303], [-5.506, 3.693, 11.179], [-3.136, -0.206, 11.289], [-4.165, -2.452, 11.561], [-7.431, 5.104, 11.687], [-2.99, 8.546, 11.782], [-3.629, 2.21, 11.948], [-7.116, 1.983, 12.139], [-9.219, 3.404, 12.248], [-6.05, -1.045, 12.719], [-2.228, 6.156, 12.737], [-7.925, -4.412, 12.804], [-5.316, 6.063, 12.93], [-4.096, 0.21, 13.706], [-2.288, 3.373, 13.814], [-1.496, -0.447, 13.865], [-8.248, -1.306, 14.317], [-7.665, 5.01, 14.292], [-5.396, 3.259, 14.066], [-6.606, 0.895, 14.545], [-9.242, 1.437, 14.377], [-5.48, -2.767, 14.586], [-3.597, 5.28, 14.62], [-4.51, 7.818, 14.575], [-7.967, -3.57, 15.425], [-7.898, -6.16, 15.309], [-2.9, 1.391, 15.509], [-7.803, 3.073, 16.322], [-4.752, -0.331, 16.362], [-8.908, -1.36, 16.842], [-5.699, 4.889, 16.427], [-3.452, 6.487, 16.737], [-3.876, -2.801, 16.661], [-1.918, -0.875, 16.929], [-2.877, 3.726, 16.988], [-5.254, 2.27, 16.646], [-9.598, 1.268, 17.092], [-6.357, -2.201, 17.386], [-6.186, -4.886, 17.439], [-7.1, 0.523, 17.626], [-0.928, 1.699, 17.39], [-2.7, 5.362, 19.275], [-6.606, 1.873, 20.061], [-1.69, 0.148, 19.495], [-5.616, -3.324, 19.96], [-4.769, 3.573, 19.104], [-8.772, 0.13, 19.877], [-3.745, -1.58, 19.143], [-7.692, -5.086, 19.756], [-2.21, 2.749, 19.546], [-6.133, -0.699, 20.089], [-3.213, 7.961, 19.324], [-7.111, 4.498, 19.995], [-4.189, 0.996, 18.873], [-8.138, -2.436, 19.357], [-5.243, 6.197, 18.935], [-9.049, 2.762, 19.257], [-4.033, 2.431, 21.588], [-7.995, -1.045, 22.38], [-4.964, 7.63, 21.616], [-8.972, 4.152, 22.104], [-5.888, 0.699, 22.655], [-1.965, 4.275, 21.864], [-6.912, 5.933, 22.377], [-2.902, 9.321, 21.804], [-3.519, -0.182, 21.586], [-7.492, -3.607, 22.069], [-4.49, 5.061, 21.548], [-8.467, 1.544, 22.226], [-5.439, -1.91, 22.612], [-1.502, 1.566, 22.255], [-6.431, 3.304, 22.616], [-2.575, 6.799, 22.812]]}}, {"contact_face": "(111)", "contact_strains_percent": [-6.7, -6.7], "area_angstrom2": 97.6, "formula": "Ge111Pt72Zr24", "electron_barrier_eV": 0.73, "hole_barrier_eV": -0.07, "interface_energy_J_per_m2": 0.12, "k_mesh": [4, 4, 1], "largest_force_eV_per_angstrom": 0.071, "relaxation_settled": true, "thickest_mixed_layer_angstrom": 4.5, "contact_atoms": 96, "contact_atoms_over_3.6_angstrom_from_the_semiconductors": 39, "structure_from_the_learned_potential": {"lattice_angstrom": [[-2.007, 10.427, 0.0], [-8.027, -6.951, 0.0], [1.537, 4.89, 41.633]], "species": ["Zr", "Zr", "Pt", "Zr", "Pt", "Zr", "Pt", "Pt", "Pt", "Pt", "Pt", "Pt", "Pt", "Pt", "Ge", "Zr", "Ge", "Pt", "Ge", "Zr", "Pt", "Pt", "Pt", "Zr", "Pt", "Zr", "Pt", "Ge", "Pt", "Ge", "Ge", "Pt", "Ge", "Pt", "Pt", "Ge", "Ge", "Pt", "Pt", "Ge", "Ge", "Pt", "Ge", "Ge", "Ge", "Pt", "Ge", "Ge", "Ge", "Ge", "Ge", "Ge", "Ge", "Ge", "Ge", "Ge", "Ge", "Ge", "Ge", "Ge", "Ge", "Ge", "Ge", "Ge", "Ge", "Ge", "Ge", "Ge", "Ge", "Ge", "Ge", "Ge", "Ge", "Ge", "Ge", "Ge", "Ge", "Ge", "Ge", "Ge", "Ge", "Ge", "Ge", "Ge", "Ge", "Ge", "Ge", "Ge", "Ge", "Ge", "Ge", "Ge", "Ge", "Ge", "Ge", "Ge", "Ge", "Ge", "Ge", "Ge", "Ge", "Ge", "Ge", "Ge", "Ge", "Ge", "Ge", "Ge", "Ge", "Ge", "Ge", "Ge", "Ge", "Ge", "Ge", "Ge", "Ge", "Ge", "Ge", "Ge", "Ge", "Ge", "Ge", "Ge", "Ge", "Ge", "Ge", "Ge", "Ge", "Ge", "Ge", "Ge", "Ge", "Ge", "Pt", "Ge", "Pt", "Pt", "Ge", "Ge", "Ge", "Ge", "Pt", "Pt", "Pt", "Ge", "Pt", "Pt", "Zr", "Zr", "Pt", "Ge", "Zr", "Zr", "Pt", "Pt", "Pt", "Ge", "Ge", "Pt", "Pt", "Pt", "Pt", "Pt", "Pt", "Pt", "Pt", "Pt", "Pt", "Pt", "Pt", "Zr", "Zr", "Zr", "Zr", "Pt", "Pt", "Pt", "Pt", "Pt", "Pt", "Pt", "Pt", "Pt", "Pt", "Pt", "Pt", "Zr", "Zr", "Zr", "Zr", "Pt", "Pt", "Pt", "Pt", "Pt", "Pt", "Pt", "Pt", "Pt", "Pt", "Pt", "Pt", "Zr", "Zr", "Zr", "Zr"], "cartesian_positions_angstrom": [[-7.024, 2.63, -17.648], [-3.302, 5.804, -16.992], [-5.402, 0.476, -17.694], [-6.063, -2.376, -17.341], [-8.662, -1.654, -16.859], [-2.395, 1.008, -17.343], [-9.076, 1.023, -16.992], [-7.589, 5.294, -17.427], [-8.211, -4.166, -17.516], [-7.741, -6.841, -17.278], [-1.664, -1.708, -16.698], [-4.274, 3.011, -16.67], [-5.723, 6.97, -16.355], [-4.095, -0.615, -15.57], [-6.063, 4.515, -15.587], [-6.882, 0.166, -15.36], [-8.165, -2.285, -14.535], [-1.824, 2.992, -15.235], [-9.432, 2.353, -14.832], [-7.147, -5.092, -15.122], [-1.854, 6.772, -14.626], [-1.509, 0.231, -14.721], [-3.877, 4.786, -14.548], [-4.178, 1.796, -14.212], [-5.686, -2.697, -14.504], [-4.482, 8.013, -14.049], [-7.098, 2.866, -14.092], [-7.266, 5.613, -12.972], [-4.761, -0.639, -12.82], [-1.234, 1.857, -12.827], [-2.472, 5.526, -12.601], [-9.29, 1.666, -12.436], [-6.829, 0.819, -12.456], [-3.316, 3.174, -11.998], [-4.935, 5.992, -12.126], [-6.814, -2.037, -12.19], [-5.755, 3.556, -12.014], [-1.834, -0.621, -11.923], [-7.239, -4.382, -11.418], [-3.866, -2.34, -11.171], [-3.668, 0.845, -11.132], [-8.654, -0.692, -11.092], [-3.121, 7.515, -10.974], [-9.544, 3.619, -10.926], [-1.233, 3.852, -10.675], [-7.248, 2.351, -10.579], [-6.192, -3.646, -9.046], [-4.108, -2.332, -8.13], [-4.026, 0.117, -8.729], [-8.035, -0.062, -8.746], [-3.919, 7.021, -8.633], [-6.15, 3.424, -8.643], [-1.974, 10.387, -8.52], [-1.974, 3.49, -8.398], [-4.073, 4.644, -7.88], [-6.059, 1.131, -7.798], [-7.926, -2.338, -7.753], [-2.005, 1.124, -7.772], [-8.045, 4.675, -7.747], [-1.924, 8.076, -7.724], [-8.027, -2.317, -5.325], [-2.007, 8.11, -5.325], [-6.02, 1.158, -5.325], [-8.027, 4.634, -5.325], [-2.007, 1.158, -5.325], [-4.013, 4.634, -5.325], [-4.013, -2.317, -5.325], [-6.02, -1.158, -4.506], [-8.027, 2.317, -4.506], [-4.013, 2.317, -4.506], [-6.02, 5.793, -4.506], [-8.027, -4.634, -4.506], [-2.007, 5.793, -4.506], [-2.007, -1.158, -4.506], [-6.02, -1.158, -2.048], [-8.027, 2.317, -2.048], [-4.013, 2.317, -2.048], [-6.02, 5.793, -2.048], [-8.027, -4.634, -2.048], [-2.007, 5.793, -2.048], [-2.007, -1.158, -2.048], [-4.013, 0.0, -1.229], [-6.02, 3.476, -1.229], [-2.007, 3.476, -1.229], [-4.013, 6.951, -1.229], [-6.02, -3.476, -1.229], [-8.027, 0.0, -1.229], [-2.007, 10.427, -1.229], [-4.013, 0.0, 1.229], [-6.02, 3.476, 1.229], [-2.007, 3.476, 1.229], [-4.013, 6.951, 1.229], [-6.02, -3.476, 1.229], [-8.027, 0.0, 1.229], [0.0, 0.0, 1.229], [-2.007, 1.158, 2.048], [-4.013, 4.634, 2.048], [-8.027, -2.317, 2.048], [-2.007, 8.11, 2.048], [-4.013, -2.317, 2.048], [-6.02, 1.158, 2.048], [-8.027, 4.634, 2.048], [-2.007, 1.158, 4.506], [-4.013, 4.634, 4.506], [-8.027, -2.317, 4.506], [-2.007, 8.11, 4.506], [-4.013, -2.317, 4.506], [-6.02, 1.158, 4.506], [-8.027, 4.634, 4.506], [-8.027, -4.634, 5.325], [-2.007, 5.793, 5.325], [-6.02, -1.158, 5.325], [-8.027, 2.317, 5.325], [-2.007, -1.158, 5.325], [-4.013, 2.317, 5.325], [-6.02, 5.793, 5.325], [-6.004, -1.204, 7.74], [-7.978, 2.356, 7.764], [-2.015, -1.173, 7.784], [-4.018, 2.398, 7.784], [-2.034, 5.766, 7.793], [-8.067, -4.593, 7.808], [-5.975, 5.682, 7.892], [-8.018, 0.002, 8.421], [-4.026, 0.051, 8.45], [-8.033, -6.937, 8.513], [-5.992, -3.527, 8.622], [-3.983, 6.966, 8.764], [-2.017, 3.507, 8.782], [-6.017, 3.322, 8.941], [-7.415, 0.163, 10.758], [-4.472, 0.133, 10.836], [-4.123, 5.564, 11.002], [-2.205, 10.212, 10.942], [-2.121, 4.044, 11.236], [-6.034, -3.5, 11.112], [-3.522, 8.066, 11.382], [-6.052, 2.238, 11.282], [-3.935, -2.164, 11.904], [-0.672, 2.22, 12.082], [-3.703, 2.388, 11.997], [-1.708, 6.423, 11.957], [-8.742, 1.788, 12.287], [-7.546, -1.932, 12.218], [-2.35, 0.229, 12.303], [-5.96, 4.518, 12.506], [-8.399, 4.684, 12.276], [-4.76, 6.636, 13.596], [-6.044, 0.011, 13.412], [-2.93, 8.901, 14.047], [-5.14, 2.659, 14.103], [-7.733, 2.77, 14.295], [-5.514, -3.757, 13.983], [-2.996, 4.668, 13.989], [-8.806, -0.296, 14.246], [-3.866, -1.351, 14.332], [-0.829, 1.59, 14.422], [-8.127, -2.744, 14.53], [-3.251, 1.071, 14.68], [-5.08, 4.988, 15.964], [-3.047, 6.774, 15.978], [-6.64, 0.742, 15.959], [-6.14, -1.898, 15.981], [-9.16, 1.688, 16.264], [-1.603, -1.042, 16.659], [-7.144, 3.363, 16.613], [-5.606, -4.55, 16.522], [-4.224, -0.18, 16.848], [-8.107, -3.728, 16.804], [-2.094, 1.57, 16.935], [-2.512, 4.133, 16.516], [-4.672, 2.487, 17.063], [-3.594, -2.863, 16.869], [-8.573, -0.927, 17.087], [-7.608, -6.33, 17.616], [-1.654, 7.057, 19.441], [-5.668, 3.595, 19.392], [-0.642, 1.913, 20.078], [-4.658, -1.655, 19.27], [-7.155, -0.772, 19.44], [-3.127, 2.723, 19.386], [-8.108, 4.482, 20.006], [-4.098, 7.922, 19.205], [-1.159, 4.431, 19.298], [-5.163, 0.942, 19.317], [-2.098, 9.636, 19.954], [-6.147, 6.148, 19.186], [-6.661, -3.42, 19.036], [-2.556, 0.115, 19.184], [-7.693, 1.875, 18.976], [-3.668, 5.338, 18.594], [-7.675, -2.456, 21.735], [-3.58, 1.142, 21.735], [-8.616, 2.835, 22.342], [-4.604, 6.309, 21.443], [-5.167, -3.322, 21.647], [-1.177, 0.219, 22.332], [-6.184, 2.022, 21.639], [-2.099, 5.395, 21.72], [-7.164, -4.969, 22.421], [-3.096, -1.491, 21.64], [-8.193, 0.261, 21.815], [-4.084, 3.704, 21.751], [-6.485, 4.616, 22.486], [-2.658, 7.974, 22.276], [-5.642, -0.648, 21.923], [-1.672, 2.888, 22.773]]}, "structure_relaxed_in_r2scan": {"lattice_angstrom": [[-2.007, 10.427, 0.0], [-8.027, -6.951, 0.0], [1.58, 4.705, 41.602]], "species": ["Zr", "Zr", "Pt", "Zr", "Pt", "Zr", "Pt", "Pt", "Pt", "Pt", "Pt", "Pt", "Pt", "Pt", "Ge", "Zr", "Ge", "Pt", "Ge", "Zr", "Pt", "Pt", "Pt", "Zr", "Pt", "Zr", "Pt", "Ge", "Pt", "Ge", "Ge", "Pt", "Ge", "Pt", "Pt", "Ge", "Ge", "Pt", "Pt", "Ge", "Ge", "Pt", "Ge", "Ge", "Ge", "Pt", "Ge", "Ge", "Ge", "Ge", "Ge", "Ge", "Ge", "Ge", "Ge", "Ge", "Ge", "Ge", "Ge", "Ge", "Ge", "Ge", "Ge", "Ge", "Ge", "Ge", "Ge", "Ge", "Ge", "Ge", "Ge", "Ge", "Ge", "Ge", "Ge", "Ge", "Ge", "Ge", "Ge", "Ge", "Ge", "Ge", "Ge", "Ge", "Ge", "Ge", "Ge", "Ge", "Ge", "Ge", "Ge", "Ge", "Ge", "Ge", "Ge", "Ge", "Ge", "Ge", "Ge", "Ge", "Ge", "Ge", "Ge", "Ge", "Ge", "Ge", "Ge", "Ge", "Ge", "Ge", "Ge", "Ge", "Ge", "Ge", "Ge", "Ge", "Ge", "Ge", "Ge", "Ge", "Ge", "Ge", "Ge", "Ge", "Ge", "Ge", "Ge", "Ge", "Ge", "Ge", "Ge", "Ge", "Ge", "Ge", "Pt", "Ge", "Pt", "Pt", "Ge", "Ge", "Ge", "Ge", "Pt", "Pt", "Pt", "Ge", "Pt", "Pt", "Zr", "Zr", "Pt", "Ge", "Zr", "Zr", "Pt", "Pt", "Pt", "Ge", "Ge", "Pt", "Pt", "Pt", "Pt", "Pt", "Pt", "Pt", "Pt", "Pt", "Pt", "Pt", "Pt", "Zr", "Zr", "Zr", "Zr", "Pt", "Pt", "Pt", "Pt", "Pt", "Pt", "Pt", "Pt", "Pt", "Pt", "Pt", "Pt", "Zr", "Zr", "Zr", "Zr", "Pt", "Pt", "Pt", "Pt", "Pt", "Pt", "Pt", "Pt", "Pt", "Pt", "Pt", "Pt", "Zr", "Zr", "Zr", "Zr"], "cartesian_positions_angstrom": [[-7.106, 2.744, -17.498], [-3.269, 5.912, -16.818], [-5.396, 0.594, -17.646], [-6.066, -2.255, -17.348], [-8.639, -1.547, -16.818], [-2.386, 1.18, -17.336], [-9.172, 1.11, -16.776], [-7.58, 5.425, -17.46], [-8.149, -4.036, -17.467], [-7.742, -6.743, -17.297], [-1.666, -1.536, -16.733], [-4.448, 2.974, -16.448], [-5.685, 7.096, -16.431], [-3.986, -0.528, -15.581], [-6.025, 4.753, -15.602], [-6.757, 0.257, -15.254], [-8.052, -2.331, -14.556], [-1.832, 3.093, -15.333], [-9.313, 2.306, -14.578], [-7.076, -5.065, -15.115], [-1.66, 6.624, -14.448], [-1.371, 0.291, -14.715], [-3.816, 4.729, -14.367], [-3.805, 1.699, -14.043], [-5.603, -2.559, -14.477], [-4.35, 8.069, -14.111], [-6.919, 2.849, -14.215], [-7.254, 5.652, -12.981], [-4.973, -0.377, -12.808], [-1.029, 1.792, -12.703], [-2.489, 5.565, -12.394], [-9.456, 1.536, -12.214], [-6.907, 1.113, -12.172], [-3.076, 3.124, -11.847], [-4.981, 6.19, -12.222], [-6.584, -2.19, -12.008], [-5.361, 3.729, -12.391], [-1.946, -0.542, -11.947], [-7.053, -4.497, -11.26], [-3.938, -2.156, -11.251], [-3.725, 0.866, -11.006], [-8.395, -0.763, -11.17], [-3.338, 7.594, -10.906], [-9.846, 3.566, -10.784], [-1.019, 3.814, -10.621], [-7.328, 3.293, -11.129], [-6.18, -3.698, -8.906], [-4.147, -2.352, -7.975], [-4.085, 0.077, -8.645], [-8.033, -0.168, -8.757], [-3.993, 7.003, -8.566], [-6.25, 3.407, -8.887], [-2.048, 10.336, -8.393], [-2.021, 3.482, -8.398], [-4.17, 4.593, -7.927], [-6.124, 1.16, -7.851], [-7.943, -2.379, -7.727], [-2.054, 1.116, -7.75], [-8.052, 4.585, -7.734], [-1.937, 7.995, -7.739], [-8.027, -2.317, -5.325], [-2.007, 8.11, -5.325], [-6.02, 1.158, -5.325], [-8.027, 4.634, -5.325], [-2.007, 1.158, -5.325], [-4.013, 4.634, -5.325], [-4.013, -2.317, -5.325], [-6.02, -1.158, -4.506], [-8.027, 2.317, -4.506], [-4.013, 2.317, -4.506], [-6.02, 5.793, -4.506], [-8.027, -4.634, -4.506], [-2.007, 5.793, -4.506], [-2.007, -1.158, -4.506], [-6.02, -1.158, -2.048], [-8.027, 2.317, -2.048], [-4.013, 2.317, -2.048], [-6.02, 5.793, -2.048], [-8.027, -4.634, -2.048], [-2.007, 5.793, -2.048], [-2.007, -1.158, -2.048], [-4.013, 0.0, -1.229], [-6.02, 3.476, -1.229], [-2.007, 3.476, -1.229], [-4.013, 6.951, -1.229], [-6.02, -3.476, -1.229], [-8.027, 0.0, -1.229], [-2.007, 10.427, -1.229], [-4.013, 0.0, 1.229], [-6.02, 3.476, 1.229], [-2.007, 3.476, 1.229], [-4.013, 6.951, 1.229], [-6.02, -3.476, 1.229], [-8.027, 0.0, 1.229], [0.0, 0.0, 1.229], [-2.007, 1.158, 2.048], [-4.013, 4.634, 2.048], [-8.027, -2.317, 2.048], [-2.007, 8.11, 2.048], [-4.013, -2.317, 2.048], [-6.02, 1.158, 2.048], [-8.027, 4.634, 2.048], [-2.007, 1.158, 4.506], [-4.013, 4.634, 4.506], [-8.027, -2.317, 4.506], [-2.007, 8.11, 4.506], [-4.013, -2.317, 4.506], [-6.02, 1.158, 4.506], [-8.027, 4.634, 4.506], [-8.027, -4.634, 5.325], [-2.007, 5.793, 5.325], [-6.02, -1.158, 5.325], [-8.027, 2.317, 5.325], [-2.007, -1.158, 5.325], [-4.013, 2.317, 5.325], [-6.02, 5.793, 5.325], [-6.003, -1.164, 7.733], [-8.003, 2.367, 7.759], [-2.01, -1.148, 7.783], [-4.013, 2.399, 7.779], [-2.035, 5.774, 7.798], [-8.059, -4.58, 7.807], [-5.979, 5.696, 7.892], [-8.025, 0.018, 8.421], [-4.013, 0.055, 8.471], [-8.036, -6.92, 8.546], [-5.982, -3.479, 8.581], [-3.99, 6.994, 8.718], [-2.011, 3.501, 8.741], [-6.03, 3.322, 8.88], [-7.432, 0.275, 10.75], [-4.451, 0.17, 10.862], [-4.11, 5.592, 10.96], [-2.238, 10.261, 10.984], [-2.112, 4.103, 11.152], [-5.993, -3.367, 11.054], [-3.562, 8.071, 11.315], [-6.079, 2.367, 11.221], [-3.911, -2.1, 11.992], [-0.577, 2.35, 12.009], [-3.71, 2.409, 11.885], [-1.763, 6.456, 12.018], [-8.727, 1.87, 12.278], [-7.552, -1.857, 12.142], [-2.278, 0.286, 12.441], [-5.966, 4.559, 12.444], [-8.363, 4.75, 11.908], [-4.672, 6.607, 13.541], [-5.995, 0.02, 13.35], [-2.923, 8.834, 13.999], [-5.194, 2.687, 13.985], [-7.755, 2.387, 14.43], [-5.469, -3.848, 13.935], [-2.941, 4.536, 13.992], [-8.734, -0.269, 14.233], [-3.867, -1.408, 14.407], [-1.127, 2.139, 14.341], [-7.938, -2.621, 14.512], [-3.36, 1.063, 14.725], [-5.076, 4.919, 15.866], [-3.035, 6.685, 15.935], [-6.624, 0.619, 16.032], [-6.083, -1.997, 16.119], [-9.177, 1.61, 16.422], [-1.616, -1.111, 16.582], [-7.137, 3.295, 16.611], [-5.594, -4.644, 16.479], [-4.202, -0.236, 16.924], [-8.087, -3.797, 16.808], [-2.082, 1.503, 16.942], [-2.501, 4.041, 16.497], [-4.68, 2.453, 17.1], [-3.562, -2.96, 16.906], [-8.6, -1.006, 17.094], [-7.62, -6.399, 17.713], [-1.652, 7.033, 19.411], [-5.653, 3.581, 19.416], [-0.64, 1.896, 20.174], [-4.639, -1.701, 19.284], [-7.143, -0.803, 19.414], [-3.116, 2.702, 19.427], [-8.1, 4.456, 20.037], [-4.087, 7.879, 19.27], [-1.168, 4.4, 19.349], [-5.144, 0.909, 19.347], [-2.109, 9.58, 20.062], [-6.126, 6.107, 19.246], [-6.656, -3.461, 19.021], [-2.535, 0.083, 19.231], [-7.68, 1.85, 19.032], [-3.654, 5.313, 18.519], [-7.674, -2.454, 21.699], [-3.576, 1.155, 21.732], [-8.619, 2.855, 22.419], [-4.602, 6.345, 21.545], [-5.162, -3.303, 21.628], [-1.178, 0.25, 22.479], [-6.197, 2.035, 21.651], [-2.11, 5.45, 21.716], [-7.124, -4.949, 22.5], [-3.06, -1.474, 21.698], [-8.209, 0.304, 21.819], [-4.094, 3.739, 21.747], [-6.482, 4.639, 22.578], [-2.66, 7.992, 22.54], [-5.648, -0.649, 21.889], [-1.671, 2.944, 22.735]]}}], "notes_on_the_results": {"notes": ["at hole barriers under 0.02 eV the Fermi level is inside r²SCAN's own valence band, whose holes may hold the barrier up", "in all of its cells the two crystals have mixed, so the interface isn't abrupt: the barrier there is that of the mixed layer found, and not of the contact's own crystal and face, and the interface energy includes the heat of that reaction, as far as this thin cell and short search let it go", "the search could add or remove atoms at the chemical potentials given, as if from a reservoir, and the interface energy includes what that gained; had the two crystals been their only source, with pure elements left over, the same cells would give 0.16 J/m², or less if those elements reacted in turn"]}, "run_times": ["structure search with the learned potential PET-MAD, 2 runs (207 to 208 atoms): 962 to 1,464 s each on 16 vCPUs (AMD EPYC).", "r²SCAN relaxation in our DFT code, 2 runs (207 to 208 atoms): 573 to 836 s each on 60 vCPUs (AMD EPYC, Intel Xeon).", "r²SCAN single point in our DFT code (208 atoms): 1,906 s on 60 vCPUs (Intel Xeon).", "r²SCAN single point in our DFT code (207 atoms): 656 s on 60 vCPUs (Intel Xeon)."]}